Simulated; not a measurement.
{"formula": "C11H7Cl2NS", "space_group": "P2_1", "property": "spin–orbit splittings at the band edges", "method": {"name": "r²SCAN with spin–orbit coupling", "program": "dft", "known_error": "In our tests on 11 semiconductors with no atom heavier than tellurium, r²SCAN's split-off energies were typically 5% under the measured ones (in Carrier and Wei, arXiv:cond-mat/0403409), while its gaps are usually too narrow, and its spin splittings have had only one test against measurement (Sakano et al., arXiv:1205.3005)."}, "notes": ["The bands, and so the gap, were made self-consistent with spin–orbit coupling, with no atom moved.", "Coordinates of k are in the reciprocal axes of the conventional cell.", "The remaining notes are on the crystal's structure and ground state.", "In a crystal of molecules, the gap in r²SCAN+rVV10 was typically 35 to 45% narrower than by G₀W₀ in our tests."], "structure": {"cell": {"a": 7.347, "b": 7.949, "c": 8.757, "beta": 94.29}, "sites": [["C", "2a", 0.0192, 0, 0.2876], ["C", "2a", 0.1214, 0.1171, 0.0562], ["C", "2a", 0.1417, 0.379, 0.4586], ["C", "2a", 0.1482, 0.5776, 0.7529], ["C", "2a", 0.1574, 0.0194, 0.1869], ["C", "2a", 0.1578, 0.468, 0.3231], ["C", "2a", 0.1689, 0.6678, 0.8881], ["C", "2a", 0.2853, 0.2792, 0.5203], ["C", "2a", 0.3207, 0.4603, 0.252], ["C", "2a", 0.4479, 0.2742, 0.4495], ["C", "2a", 0.4662, 0.366, 0.3163], ["H", "2a", 0.0455, 0.5438, 0.2743], ["H", "2a", 0.261, 0.5655, 0.6811], ["H", "2a", 0.2689, 0.2067, 0.623], ["H", "2a", 0.2989, 0.726, 0.9239], ["H", "2a", 0.3334, 0.5295, 0.1468], ["H", "2a", 0.4057, 0.8646, 0.7372], ["H", "2a", 0.4401, 0.6984, 0.5009], ["N", "2a", 0.0362, 0.6893, 0.9828], ["S", "2a", 0.0688, 0.8823, 0.4547], ["Cl", "2a", 0.2931, 0.1479, 0.9325], ["Cl", "2a", 0.3638, 0.9209, 0.2241]], "relaxed_in": "r²SCAN+rVV10", "starting_structure": "a measured one from the Crystallography Open Database"}, "values": {"r²SCAN_gap_without_the_coupling_eV": 3.53, "r²SCAN_gap_with_the_coupling_eV": 3.52, "valence_top_at": "near k = (0.5, 0.42, 0)", "conduction_bottom_at": "Γ", "valence_spin_splitting_meV": 1, "conduction_spin_splitting_meV": 0, "conduction_spin_splitting_coefficient_α_eV_Å": "under 0.05"}, "ground_state": {"method": "r²SCAN+rVV10", "program": "dft", "energy_above_hull_meV_per_atom": 286, "magnetic_order": "none"}, "notes_on_the_results": {"notes": ["Without the coupling, neither edge is a threefold level that lies clear of the other bands, so no split-off energy is given.", "Spins at the valence edge: the band's two branches lie 1.0 meV apart. The edge lies 0.066 Å⁻¹ from the zone-boundary point k = (0.5, 0.5, 0), where time reversal makes them meet, and 9.2 meV higher than the band there. That is more than the splitting, so the edge has been moved by something else, and no linear coefficient describes it.", "Spins at the conduction edge: the band's two branches lie within 1 meV of each other. Near Γ they have no splitting that is linear in k, or one with a coefficient under 0.05 eV Å.", "The remaining notes are on the crystal's structure and ground state.", "Its volume ends 7% smaller than in the measured structure from which it began. The calculation leaves out thermal and zero-point expansion."]}, "run_times": {"this_property": ["r²SCAN single point, 2 runs (44 atoms): 8 s (3×3×3 k-mesh) and 19 s (80 k-points) on 16 vCPUs (AMD EPYC).", "r²SCAN single point with band energies, 3 runs (44 atoms, 3×3×3 k-mesh): from 16 s (bands at 31 k-points) to 28 s (bands at 65 k-points) on 16 vCPUs (AMD EPYC), summing to 60 s.", "r²SCAN+SOC single point with band energies (44 atoms, 3×3×3 k-mesh, with a search for the band edges over many further k-points): 93 s on 16 vCPUs (AMD EPYC).", "Together these used 48 vCPU-minutes."]}}